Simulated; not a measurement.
{"formula": "KNa2Bi", "space_group": "Fm-3m", "property": "refractive index and optical absorption", "method": {"name": "r²SCAN+rVV10 by independent particles, moved to HSE06's gap, without excitons, local fields, phonons or spin–orbit coupling", "program": "dft", "known_error": "In our test on PbTe, whose gap spin–orbit coupling nearly closes, this method falsely made it a solar cell of 28% efficiency."}, "notes": ["The onsets share the error of HSE06's gap. In our tests on 56 compounds of Tl, Pb or Bi, HSE06 without spin–orbit coupling missed the measured gap by 0.5 eV on average, and was usually too wide.", "The remaining notes are on the crystal's structure and ground state.", "The ground state's two gaps alone don't show whether spin–orbit coupling has inverted the bands.", "Without spin–orbit coupling, the gap in r²SCAN+rVV10 of a compound of Pb, Bi or Po can be far wider than the real one, as it is in PbTe and Bi₂Te₃.", "With spin–orbit coupling a gap in r²SCAN+rVV10 is usually too narrow, unless the bands are inverted, so it needn't be nearer the real one than the gap without."], "caution": "Some of these results are doubtful; see the notes after them.", "structure": {"cell": {"a": 7.811}, "sites": [["K", "4a", 0, 0, 0], ["Na", "8c", 0.25, 0.25, 0.25], ["Bi", "4b", 0.5, 0.5, 0.5]], "relaxed_in": "r²SCAN+rVV10", "starting_structure": "a calculated one from the Materials Project"}, "values": {"refractive_index_at_long_wavelengths": 3.07, "electronic_permittivity": 9.4, "refractive_index_at_589_nm": 3.62, "abbe_number": null, "onset_of_direct_absorption_at_1_per_μm_eV": 0.62, "onset_above_band_gap_eV": 0.09, "onset_of_direct_absorption_at_10_per_μm_eV": 1.97, "direct_absorption_at_589_nm_per_μm": 12, "efficiency_of_an_ideal_solar_cell_0.5_μm_thick_by_direct_absorption_percent": 15.2}, "ground_state": {"method": "r²SCAN+rVV10", "program": "dft", "energy_above_hull_meV_per_atom": 0, "magnetic_order": "none"}, "notes_on_the_results": {"notes": ["Spin–orbit coupling takes much of HSE06's gap, so this spectrum, which lacks it, may be far from the real one.", "Every transition is moved down by 0.06 eV, which makes the least direct gap 0.54 eV, as in HSE06. That is also its band gap.", "The transition across r²SCAN+rVV10's least direct gap, at Γ, is allowed: its Kane energy 2|p|²/m is 9.47 eV, as a mean over polarisations. That is summed over the 3 transitions within about 0.03 eV of the lowest.", "Up to 8 eV, the mean ε₂, smoothed by 0.1 eV, has peaks of 21 at 2.9 eV and 9.0 at 4.5 eV.", "Light of 589 nm lies above the direct gap, so the index there is the real part of a complex one, which we haven't tested and which can change fast with the wavelength. The index rises by 0.7228 from 656 to 486 nm, for an Abbe number of 3.6, which doesn't count, since the crystal absorbs at or near those wavelengths.", "Sunlight (AM1.5G) offers 65.6 mA/cm² above the band gap of 0.54 eV, of which a film 500 nm thick on a mirror, with no reflection at its front, absorbs 60.9. With only the radiative loss of a perfect absorber with that gap, a film's efficiency would be 15.2%.", "Spin–orbit coupling, which is left out, leaves little or no band gap, and may move the onsets too. A solar cell's efficiency could be far from this one."]}, "run_times": {"this_property": ["HSE06 single point (4 atoms, 5×5×5 k-mesh): 14 s on 16 vCPUs (Intel Xeon).", "r²SCAN+rVV10 single point with independent-particle optics (4 atoms, 7×7×7 k-mesh, 43 bands, k·p interpolation between the k-points): 5 s on 4 vCPUs (AMD EPYC).", "r²SCAN+rVV10 single point with independent-particle optics (4 atoms, 7×7×7 k-mesh, 1 k-point for the optics, 8 empty bands): 3 s on 4 vCPUs (AMD EPYC).", "Together these used 4.3 vCPU-minutes."]}}